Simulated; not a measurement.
{"formula": "Mn2Ge2O7", "space_group": "C2/m", "property": "refractive index and optical absorption", "method": {"name": "r²SCAN+U by independent particles, moved to HSE06's gap, without excitons, local fields, phonons or spin–orbit coupling", "program": "dft", "known_error": "We have no test on magnets, and in our tests on 54 other crystals with direct gaps over 1.2 eV, it missed the refractive index measured below the gap by 3% on average."}, "notes": ["HSE06 can hold up moments and open a false gap in a compound that is really a metal, as many with one d electron or a mixed valence are.", "The onsets share the error of HSE06's gap. In our tests on 44 magnetic insulators of 3d metals, HSE06 missed the measured gap, mostly an edge of absorption, by 0.7 eV on average, and was usually too wide.", "The remaining notes are on the crystal's structure and ground state.", "In our tests on oxides, the gap in r²SCAN with a U missed measured ones by 0.5 eV on average, and was about as often too wide as too narrow.", "r²SCAN+U can choose the wrong magnetic order, or give one to a crystal that really has none."], "caution": "Some of these results are doubtful; see the notes after them.", "values": {"refractive_index_at_long_wavelengths": 2.1, "electronic_permittivity": 4.47, "refractive_index_at_589_nm": 2.48, "refractive_index_at_589_nm_by_polarisation": {"at 24° from c": 1.97, "along b": 2.09, "at 17° from a": 3.35}, "birefringence_at_long_wavelengths": 0.531, "birefringence_at_589_nm": 1.381, "abbe_number": null, "onset_of_direct_absorption_at_1_per_μm_eV": 2.02, "onset_above_band_gap_eV": 0.16, "onset_of_direct_absorption_at_10_per_μm_eV": 2.06, "direct_absorption_at_589_nm_per_μm": 12, "efficiency_of_an_ideal_solar_cell_0.5_μm_thick_by_direct_absorption_percent": 20.2}, "structure": {"cell": {"a": 6.067, "b": 8.733, "c": 4.898, "beta": 97.07}, "sites": [["Mn", "4g", 0, 0.3116, 0], ["Ge", "4i", 0.2601, 0, 0.3957], ["O", "2c", 0, 0, 0.5], ["O", "4i", 0.4223, 0, 0.7294], ["O", "8j", 0.2479, 0.1747, 0.2051]], "relaxed_in": "r²SCAN+U (U = 1.7 eV on Mn)", "starting_structure": "a calculated one from the Open Quantum Materials Database"}, "ground_state": {"method": "r²SCAN+U", "program": "dft", "energy_above_hull_meV_per_atom": 85, "magnetic_order": "antiferromagnetic", "kind_of_order_is_decided_in_this_method": false}, "notes_on_the_results": {"notes": ["Every transition is moved up by 1.37 eV, which makes the least direct gap 2.02 eV, as in HSE06. The band gap in HSE06 is 1.86 eV, and without phonons nothing is absorbed between the two.", "The transition across r²SCAN+U's least direct gap is weak: its Kane energy 2|p|²/m is 0.36 eV, as a mean over polarisations. No transition at that point up to 3.0 eV higher has a mean Kane energy of 1 eV. But absorption is strong just above that gap, so the transition across the least direct gap doesn't describe the edge.", "Some polarisation reaches 1 per μm at 2.02 eV, and at 3.23 eV all of them do, a spread of 1.21 eV. The first polarisation lies at 7° from a and the last at 33° from c, 71° apart.", "Up to 9 eV, the mean ε₂, smoothed by 0.1 eV, has peaks of 2.9 at 2.2 eV, 2.7 at 4.6 eV, 3.3 at 7.5 eV and 3.4 at 8.2 eV.", "Light of 589 nm lies above the direct gap, so the index there is the real part of a complex one, which we haven't tested and which can change fast with the wavelength. The mean index doesn't rise from 656 nm to 486, where it is 2.41 and 2.07, so it has no Abbe number.", "The mean indices, the absorption, its onsets and the efficiency are from n and k averaged over the three principal polarisations, whose permittivities are the eigenvalues of the complex tensor. The electronic permittivity is the mean of those eigenvalues in the static limit, and so needn't be the mean index squared. At 589 nm the three polarisations have indices of 2.00, 2.09 and 3.35, and coefficients 4πk/λ of 0.26, 0.14 and 36 per μm. The principal polarisations aren't all linear here, so their indices differ from those of linear ones, which give the birefringence. The onsets that are given for single polarisations are for linear ones, which needn't be these. Where the polarisations differ much, a real film or powder can be far from their mean, depending on its grains' size and orientation.", "Sunlight (AM1.5G) offers 17.9 mA/cm² above the band gap of 1.86 eV, of which a film 500 nm thick on a mirror, with no reflection at its front, absorbs 14.1 by direct transitions. With only the radiative loss of a perfect absorber with that gap, a film's efficiency would be 20.2%. That is as uncertain as the absorption near the edge.", "The shift exceeds the gap that it corrects, so the strength of the absorption near the edge is uncertain. Where that absorption is strong, the index is uncertain too, even at long wavelengths. In a magnet one shift for all transitions is crude, and those within an ion's own shell, which colour many such crystals, are missing.", "The remaining notes are on the crystal's structure and ground state.", "The magnetic order is undecided, since the lowest states are too close to rank with confidence.", "The gap depends on the order: in r²SCAN+U and on the same k-points, another state, with a net moment of 8.0 μB per formula unit, has a gap that is 0.12 eV narrower."]}, "run_times": {"this_property": ["HSE06 single point with band energies (22 atoms, 30 k-points, bands at 2 k-points, spin-polarised): 52 s on 16 vCPUs (AMD EPYC).", "r²SCAN+U single point with independent-particle optics (22 atoms, 144 k-points, 179 bands, k·p interpolation between the k-points, spin-polarised): 89 s on 16 vCPUs (AMD EPYC).", "r²SCAN+U single point with independent-particle optics (22 atoms, 144 k-points, 1 k-point for the optics, 48 empty bands, spin-polarised): 46 s on 16 vCPUs (AMD EPYC).", "Together these used 50 vCPU-minutes."]}}